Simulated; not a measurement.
{"material": "amorphous N₂₇Si₂₇C₂₆H₂₀ at 2.617 g/cm³", "family": "covalent amorphous films", "design": {"base": "Si", "second": "H", "second_percent": 20, "third": "N", "third_percent": 27, "fourth": "C", "fourth_percent": 26, "packing": 94}, "nominal_atomic_percent": {"C": 26.0, "H": 20.0, "N": 27.0, "Si": 27.0}, "method": "Learned potentials (NEPs) cooled 6 melts of about 115 atoms (starting temperature 4000 K) at 8.8 to 35 K/ps, at the design's density. Of several coolings of each, the amorphous one of lowest energy was annealed by the learned potential PET-MAD. The amorphous ones were 6 from NEP89. r²SCAN+rVV10 then relaxed each glass's atoms at 0 K. Springs hindered gas molecules from forming while it was hot, and where there is Si they also hinder any O from bonding to C or H. The density is an input. So fast a quench leaves far more dangling bonds than a real film has, and the composition may really crystallise or unmix. VASP then calculated the cells in r²SCAN+rVV10 at one k-point, without spin. A cell counts as relaxed if no force is over 0.15 eV/Å. A learned potential proposes how the ions follow a strain or a field, and directions in which it slides are pinned. That can leave one cell's modulus a fifth too high. The moduli are Voigt's averages, an upper bound. Neighbours are counted within 0.4 Å of the sum of their covalent radii but not across four-membered rings, and their means are over the atoms other than hydrogen. The mean bond length averages each kind of bond's median, and leaves out bonds to hydrogen. The formation energy is from the elements' crystals and molecules, whose runs had their own cutoff and k-meshes, with no correction. The electrons' responses are plain r²SCAN's. The spectrum is of independent electrons on a finer mesh, with the empty bands raised by HSE06's shift. The index is at 633 nm, from ε∞ in a finite field, with that spectrum's dispersion. A defect's absorption can pull a cell's index below √ε∞.", "check_against_measurements": {"summary": "Against measurements on deposited films, at their measured densities, this method's mean error, and its root-mean-square error in a change, were: Young's modulus 15% high and 31% (9 cases, and 4 with no value); index 31% high and 76% (10 cases, and 7 with no value); dielectric constant κ 4% low and 23% (13 cases, and 1 with no value). Over amorphous materials of all sorts, they were 1% high and 2% for 50 bond lengths, and 1% high and 13% for 53 coordination numbers. The index did no better than predicting no change. No formation energy or thermal conductivity was compared.", "properties": {"Young's modulus": {"bar": "missed, with an error in a change of 31%, against a bar of 22% and 143% for predicting no change", "least_change_taken_as_resolved": "37%"}, "dielectric constant κ": {"bar": "missed, with an error in a change of 23%, against a bar of 15% and 40% for predicting no change", "least_change_taken_as_resolved": "27%"}, "mean bond length": {"bar": "missed, with an error in a change of 2.7% among films, against a bar of 2% and 22% for predicting no change", "least_change_taken_as_resolved": "4%"}, "mean coordination number": {"bar": "missed, with an error in a change of 13% (15% among films), against a bar of 10% and 69% for predicting no change", "least_change_taken_as_resolved": "17%"}}, "failed": {"refractive index": "an error in a change of 76%, against a bar of 3.5% and 18% for predicting no change"}}, "caution": "Some of these results are doubtful; see the notes after them.", "density_g_per_cm3": {"mean": 2.617, "standard_error": 0.0, "cells": 6}, "youngs_modulus_gpa": {"mean": 215.686, "standard_error": 2.843, "cells": 6}, "mean_coordination": {"mean": 3.479, "standard_error": 0.015, "cells": 6}, "mean_bond_length_angstrom": {"mean": 1.725, "standard_error": 0.005, "cells": 6}, "formation_energy_ev_per_atom": {"mean": -0.414, "standard_error": 0.011, "cells": 6}, "pressure_gpa": {"mean": 0.774, "standard_error": 0.831, "cells": 6}, "reuss_lower_bound_on_youngs_modulus_gpa": 202.286, "neighbours": {"C": {"C": {"number": 1.698, "median_distance_angstrom": 1.483}, "H": {"number": 0.654, "median_distance_angstrom": 1.092}, "N": {"number": 0.034, "median_distance_angstrom": 1.463}, "Si": {"number": 1.039, "median_distance_angstrom": 1.864}}, "H": {"C": {"number": 0.848, "median_distance_angstrom": 1.092}, "N": {"number": 0.08, "median_distance_angstrom": 1.015}, "Si": {"number": 0.08, "median_distance_angstrom": 1.474}}, "N": {"C": {"number": 0.032, "median_distance_angstrom": 1.463}, "H": {"number": 0.059, "median_distance_angstrom": 1.015}, "Si": {"number": 2.919, "median_distance_angstrom": 1.745}}, "Si": {"C": {"number": 1.0, "median_distance_angstrom": 1.864}, "H": {"number": 0.059, "median_distance_angstrom": 1.474}, "N": {"number": 2.919, "median_distance_angstrom": 1.745}, "Si": {"number": 0.022, "median_distance_angstrom": 2.537}}}, "notes_on_the_results": {"remarks": ["Cell 1 gave no response to a field. Its gap in r²SCAN is under 0.25 eV, which is too narrow for a finite field.", "Cell 3 gave no response to a field. Its gap in r²SCAN is under 0.25 eV, which is too narrow for a finite field.", "Cell 4 gave no response to a field. Its ε∞ was very uneven or far too large, as a level in the gap can make it, and is left out.", "The cells together hold free molecules, which a real film might lose: 1 C2H6.", "HSE06's highest filled and lowest empty levels at Γ, which may be a defect's, lie 0.37, 1.32, 0.26, 1.85 eV apart in the cells. It puts the six levels on each side of the gap 0.74 eV further apart, on average, than r²SCAN does."]}, "run_times": ["melt and quenches on learned NEPs in LAMMPS, and an anneal on PET-MAD-S 1.6, 6 runs (114 to 115 atoms): 3,246 to 4,299 s each on 4 vCPUs (Intel Xeon).", "r²SCAN+rVV10 relaxation in VASP, 6 runs (114 to 115 atoms): 468 to 993 s each on 16 vCPUs (AMD EPYC, Intel Xeon).", "r²SCAN response to a field in VASP, with no result, 2 runs: 67 to 96 s each on 16 vCPUs (AMD EPYC).", "r²SCAN+rVV10 elastic constants in VASP, 6 runs (114 to 115 atoms): 611 to 1,138 s each on 16 vCPUs (AMD EPYC, Intel Xeon).", "HSE06 levels in VASP, 4 runs (115 atoms): 116 to 723 s each on 16 vCPUs (AMD EPYC, Intel Xeon).", "r²SCAN optical spectrum in VASP, 4 runs (115 atoms): 363 to 844 s each on 16 vCPUs (AMD EPYC, Intel Xeon).", "r²SCAN response to a field in VASP, 2 runs (115 atoms): 499 to 716 s each on 16 vCPUs (Intel Xeon).", "r²SCAN response to a field in VASP (again, by damped steps, as the Born charges had missed their sum rule) (115 atoms): 3,501 s on 16 vCPUs (AMD EPYC).", "r²SCAN+rVV10 force constants in VASP, 2 runs (115 atoms): 657 to 735 s each on 16 vCPUs (AMD EPYC)."]}